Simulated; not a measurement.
{"formula": "Ta2Rh2InSb", "space_group": "I-42d", "property": "relaxed structure and formation energy", "method": {"name": "r²SCAN", "program": "dft", "known_error": "On alloys and other crystals with few anions or none in our tests, it missed measured formation enthalpies by 0.05 eV per atom and volumes by 1.5% on average. Its competing phases and elements may have used one too. Put on one zero, their energies agreed within 0.13 meV per atom in nine of ten, but about one magnetic run in fifty ended in another state."}, "notes": ["A learned potential took the relaxation's first steps, and DFT finished it. No distortion of lower symmetry was looked for, except any that an order of spins or orbitals brings, so the crystal may be unstable against one.", "The values with spin–orbit coupling rest on a further run, with no atom moved. All the others leave it out.", "The hull is built from a list of measured and predicted phases of these elements, in the same method. Most of those were relaxed by a learned potential and then loosely by DFT, which in a few left the potential's cell as it was.", "In our tests the cohesive energies of 22 transition metals missed by 0.4 eV per atom on average, and a compound carries its elements' errors in proportion.", "Our list of phases has no other structure of this formula, so none was compared.", "In an intermetallic compound, boride, carbide or silicide of a transition metal, the gap in r²SCAN can be too wide as well as too narrow."], "structure": {"cell": {"a": 6.15, "c": 12.325}, "sites": [["Ta", "8c", 0, 0, 0.2463], ["Rh", "8d", 0.2592, 0.25, 0.125], ["In", "4a", 0, 0, 0], ["Sb", "4b", 0, 0, 0.5]], "relaxed_in": "r²SCAN", "before_relaxation": {"source": "a calculated one from the Open Quantum Materials Database", "space_group": "I-42d", "cell": {"a": 6.18, "c": 12.404}, "sites": [["Ta", "8c", 0, 0, 0.2465], ["Rh", "8d", 0.2594, 0.25, 0.125], ["In", "4a", 0, 0, 0], ["Sb", "4b", 0, 0, 0.5]]}}, "values": {"formation_energy_eV_per_atom": -0.474, "energy_above_hull_meV_per_atom": 19, "cohesive_energy_eV_per_atom": 5.76, "band_gap_eV": 0.92, "gap_is_direct": true, "least_direct_gap_eV": 0.92, "density_g_per_cm3": 11.46, "volume_Å3_per_atom": 19.42, "magnetic_order": "none", "formation_energy_with_spin_orbit_eV_per_atom": -0.473, "band_gap_with_spin_orbit_eV": 0.86, "least_direct_gap_with_spin_orbit_eV": 0.86, "dimensions_of_bonding": 3, "is_polar": false, "nearest_neighbours_Å": {"Rh–Sb": 2.63, "Ta–Rh": 2.66, "Rh–In": 2.7}, "neighbours": {"Ta": "4 Rh (2 at 2.66 and 2 at 2.67 Å), 3 In (1 at 3.04 and 2 at 3.08 Å) and 3 Sb (2 at 3.08 and 1 at 3.13 Å)", "Rh": "2 Sb at 2.63 Å, 4 Ta (2 at 2.66 and 2 at 2.67 Å) and 2 In at 2.70 Å", "In": "4 Rh at 2.70 Å and 6 Ta (2 at 3.04 and 4 at 3.08 Å)", "Sb": "4 Rh at 2.63 Å and 6 Ta (4 at 3.08 and 2 at 3.13 Å)"}, "lowest_mixture_of_other_formulas": [{"formula": "Ta4Rh5Sb5", "space_group": "I-4", "share_of_atoms": 0.467, "formation_energy_eV_per_atom": -0.575, "structure_is_from": "OQMD"}, {"formula": "Ta2Rh2In", "space_group": "I4/mmm", "share_of_atoms": 0.222, "formation_energy_eV_per_atom": -0.481, "structure_is_by_analogy": true}, {"formula": "RhIn3", "space_group": "P4_2/mnm", "share_of_atoms": 0.163, "formation_energy_eV_per_atom": -0.392, "structure_is_from": "the Materials Project"}, {"formula": "Ta3Rh", "space_group": "Pm-3n", "share_of_atoms": 0.148, "formation_energy_eV_per_atom": -0.364, "structure_is_by_analogy": true}], "energy_above_that_mixture_meV_per_atom": 19}, "notes_on_the_results": {"notes": ["The formation energy is relative to bcc Ta, fcc Rh, tetragonal In and rhombohedral Sb.", "No moments survive from a start with parallel spins.", "The band gap is direct, at Γ."]}, "run_times": {"relaxation_and_ground_state": ["The learned potential PET-MAD, first guess at the structure, which DFT may not use (12 atoms): 11 s on 4 vCPUs (Intel Xeon).", "r²SCAN single point, 4 runs (12 atoms): from 11 s (75 k-points) to 23 s (6×6×6 k-mesh) on 4 vCPUs (AMD EPYC), summing to 72 s.", "r²SCAN relaxation (12 atoms, 75 k-points, 6 steps): 22 s on 4 vCPUs (AMD EPYC).", "r²SCAN single point with band energies, 2 runs (12 atoms, 5×5×5 k-mesh): 18 s (bands at 6 k-points) and 35 s (bands at 61 k-points) on 4 vCPUs (AMD EPYC).", "r²SCAN+SOC single point with band energies (12 atoms, 75 k-points, bands at 9 k-points): 19 s on 16 vCPUs (AMD EPYC).", "Together these used 16 vCPU-minutes."]}}